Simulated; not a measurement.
{"formula": "La10OSe14", "space_group": "I4_1/acd", "property": "the gap, split-off energies, and Rashba and valley splittings of an insulator", "method": {"name": "a study of the band edges with spin–orbit coupling, starting from the crystal as relaxed in r²SCAN+rVV10", "program": "dft", "settings": {"functional": "r2SCAN"}, "run_in": "r²SCAN with spin–orbit coupling", "as_run": ["The DFT code calculated the crystal again in r²SCAN with spin–orbit coupling, self-consistently and with no atom moved."], "in_general": "The DFT code finds the band edges self-consistently with spin–orbit coupling, on the ground state's structure. A Rashba or other linear coefficient is half the slope at which the spins' branches part, from where time reversal joins them. In r²SCAN, split-off energies lie typically 5% under the measurements in Carrier and Wei (arXiv:cond-mat/0403409). One giant Rashba splitting matches Sakano's photoemission (arXiv:1205.3005). The gaps are too narrow. The DFT code gives the levels and spins. Our own scripts take their differences and slopes, and take the crystal field out of a split-off energy by Hopfield's model."}, "notes": ["The DFT code calculated the crystal again in r²SCAN with spin–orbit coupling, self-consistently and with no atom moved.", "The crystal has an inversion, which with time reversal keeps every level twofold, so no band's spins are split."], "caution": "Some of these results are doubtful; see the notes after them.", "values": {"band_gap_with_spin–orbit_coupling_in_r²SCAN_in_eV": 1.79, "split-off_energy_of_the_valence_edge_in_r²SCAN_in_eV": null, "spin_splitting_at_the_valence_edge_in_r²SCAN_in_meV": 0, "linear_coefficient_of_the_valence_edge's_spin_splitting_in_r²SCAN_in_eV_Å": 0, "share_of_Rashba's_pattern_in_the_valence_edge's_spins_in_r²SCAN_in_%": 0, "share_of_the_valence_edge's_spins_on_one_axis_in_r²SCAN_in_%": null, "overall_share_of_the_valence_edge's_spins_on_one_axis_in_r²SCAN_in_%": null, "split-off_energy_of_the_conduction_edge_in_r²SCAN_in_eV": null, "spin_splitting_at_the_conduction_edge_in_r²SCAN_in_meV": 0, "linear_coefficient_of_the_conduction_edge's_spin_splitting_in_r²SCAN_in_eV_Å": 0, "share_of_Rashba's_pattern_in_the_conduction_edge's_spins_in_r²SCAN_in_%": 0, "share_of_the_conduction_edge's_spins_on_one_axis_in_r²SCAN_in_%": null, "overall_share_of_the_conduction_edge's_spins_on_one_axis_in_r²SCAN_in_%": null, "valley_splitting_of_the_valence_edge_in_r²SCAN_in_meV": 0}, "structure": {"origin_choice": 2, "cell": {"a": 15.925, "c": 21.052}, "sites": [["La", "16f", 0.1336, 0.3836, 0.125], ["La", "32g", 0.0049, 0.3795, 0.31], ["La", "32g", 0.1298, 0.0273, 0.0472], ["O", "8a", 0, 0.25, 0.375], ["Se", "16e", 0.3545, 0, 0.25], ["Se", "32g", 0.0223, 0.1186, 0.5013], ["Se", "32g", 0.0387, 0.0713, 0.1719], ["Se", "32g", 0.1575, 0.071, 0.9073]], "relaxed_in": "r²SCAN+rVV10", "starting_structure": "a measured one from the Crystallography Open Database"}, "notes_on_the_results": {"notes": ["Band gap with the coupling: 1.79 eV, indirect, from Γ to a point near k = (0, 0, 0.33), against 1.89 eV without it. At the valence edge's k-point the direct gap is only 27 meV wider. Here k is in the reciprocal axes of the conventional cell.", "Without the coupling, the valence edge at Γ has three levels within 41 meV. With it, the second pair of levels there lies 16 meV lower than the first, and the third 323 meV lower. The closest fit to one threefold level has a split-off energy of 313 meV. That doesn't count as a value, since without the coupling another level lies only 228 meV beyond them, and may be among those pairs.", "Without the coupling, the conduction edge isn't a threefold level that lies clear of the other bands, so it gets no split-off energy."]}, "run_times": {"this_calculation": ["r²SCAN single point, 2 runs (100 atoms): 2.1 min (4 k-points) and 3.2 min (16 k-points) on 16 vCPUs (Intel Xeon).", "r²SCAN single point with band energies, 2 runs (100 atoms, 4 k-points): 4.2 min (bands at 9 k-points) and 8.9 min (bands at 25 k-points) on 16 vCPUs (Intel Xeon).", "r²SCAN+SOC single point with band energies (100 atoms, 4 k-points, with a search for the band edges over many further k-points): 25 min on 16 vCPUs (Intel Xeon).", "Together these used 12 vCPU-hours."]}}